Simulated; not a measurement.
{"formula": "P2Se2O9", "space_group": "Cc", "property": "vacancy", "of": {"defect": "P vacancy", "site": ["P", "4a", 0.066, 0.1876, 0.5842], "charge": 0}, "method": {"name": "r²SCAN supercell, relaxed in a fixed cell", "program": "dft", "known_error": "In 25 pure metals the vacancy's energy was 0.3 eV from the measured one on average and up to 1.1 eV off, and five vacancies other than O's in compounds with a gap were 0.2 to 1.1 eV too low; no alloy or metallic compound was checked, and of magnetic compounds only two oxides, whose O vacancies were 0.3 and 0.9 eV too high."}, "notes": ["It is in a supercell of 78 atoms that repeats every 10.2 Å.", "In the compound the chemical potential of P is at most its element's, and wherever it is lower, the vacancy costs less by as much.", "Only the neutral defect was calculated, though in a crystal with a gap a charged one may cost less.", "An element's sites are numbered in the order in which the structure lists them.", "The remaining notes are on the crystal's structure and ground state.", "The gap in r²SCAN is typically 20 to 30% too narrow, by our tests."], "values": {"formation_energy_with_its_atom_put_in_its_element_eV": 9.22, "the_same_with_no_atom_moved_eV": 15.16, "element_as": "black P (space group Cmce; measured enthalpies usually start from red P or else from white P, which lies higher)", "change_of_net_moment_muB": 1.0}, "structure": {"cell": {"a": 5.175, "b": 13.237, "c": 9.312, "beta": 103.19}, "sites": [["P", "4a", 0, 0.0973, 0], ["P", "4a", 0.066, 0.1876, 0.5842], ["Se", "4a", 0.0278, 0.4627, 0.0449], ["Se", "4a", 0.2495, 0.1985, 0.2936], ["O", "4a", 0.01, 0.204, 0.9454], ["O", "4a", 0.0151, 0.1863, 0.4085], ["O", "4a", 0.0384, 0.2922, 0.6418], ["O", "4a", 0.0669, 0.0952, 0.1736], ["O", "4a", 0.1979, 0.027, 0.947], ["O", "4a", 0.2181, 0.4466, 0.4419], ["O", "4a", 0.3513, 0.1473, 0.6399], ["O", "4a", 0.3644, 0.3861, 0.1244], ["O", "4a", 0.4888, 0.1071, 0.3776]], "relaxed_in": "r²SCAN", "starting_structure": "a guess, made by putting other elements into another crystal's structure, and relaxing or resizing it with learned potentials"}, "ground_state": {"method": "r²SCAN", "program": "dft", "energy_above_hull_meV_per_atom": 36, "magnetic_order": "none"}, "notes_on_the_results": {"notes": ["Of the sites that DFT relaxed, the cheapest is P2.", "Relaxing moves the nearest atoms: 4 O by between 0.30 Å inwards and 0.44 Å outwards. That counts only the distance from the site, and the whole move is up to 0.85 Å. The distances that shorten by 0.4 Å or more, to under 3.6 Å, are 1 O–Se from 2.01 to 1.60 Å, 1 O–O from 2.51 to 1.20 Å, 1 O–Se from 3.63 to 3.13 Å, 1 O–Se from 4.24 to 3.55 Å, 1 O–P from 4.22 to 3.59 Å, 1 O–O from 3.30 to 2.75 Å and 2 more, which may include new bonds.", "Some of its spins oppose each other, with up to 0.6 μB on one atom. The crystal's gap in r²SCAN is 3.38 eV, and the vacancy leaves 1.0 empty states in it, about 0.7 eV above the valence band, and 2.0 empty states in it, about 2.5 eV above the valence band. Further empty levels lie down to about 0.1 eV under the conduction band.", "A learned potential (PET-OMat) gave DFT its first guess. It also pushed the atoms around this vacancy to look for other minima, and the lowest that it reached in that way led DFT to the form that counts. Such a search can miss a still lower one. Ten further starting structures for DFT, on one of the sites, had a new bond or two between the vacancy's anions, or one anion moved into the empty site. Those gave no clearly lower form. Also relaxed: P2 from a starting structure with an anion in the empty site, 0.56 eV higher (its largest move is O's 1.54 Å, its shortest new contact is O–O at 1.26 Å and its highest filled level lies about 0.4 eV above the valence band); P2 from a starting structure with bonded anions, 0.67 eV higher (its largest move is O's 0.96 Å and its shortest new contact is O–O at 1.20 Å); P2 from a starting structure with bonded anions, 1.08 eV higher (its largest move is O's 1.36 Å and its shortest new contact is O–O at 1.21 Å); P2 from a starting structure with bonded anions, 1.17 eV higher; P2 from the undistorted crystal, 1.43 eV higher; P2 from a starting structure with bonded anions, 2.18 eV higher. A further site was relaxed only with that potential, which puts P1 higher, though it can misrank them."]}, "run_times": {"this_property": ["The learned potential PET-OMat, relaxations of a supercell with a vacancy (77 atoms, 2 defect positions): 3.4 min on 16 vCPUs (AMD EPYC).", "r²SCAN relaxation in a fixed cell, 25 runs (9 k-points): from 36 s (78 atoms, 8 steps) to 3.0 min (77 atoms, spin-polarised, 15 steps) on 16 vCPUs, summing to 38 min.", "r²SCAN single point, 26 runs (77 atoms, spin-polarised): from 26 s to 74 s (both of those: 9 k-points) on 16 vCPUs, summing to 16 min.", "r²SCAN single point, 2 runs (26 atoms): 22 s (27 k-points) and 24 s (48 k-points) on 4 vCPUs (Intel Xeon).", "Together these used 15 vCPU-hours.", "Its runs, timed or not, include those on the perfect crystal, but not any shared ones behind its element's energy."]}}